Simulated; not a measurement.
{"formula": "CsMn(CN)3", "space_group": "Fm-3m", "property": "magnetic moments under pressure", "method": {"name": "r²SCAN, from cells of slightly less and more volume with the shape and atoms relaxed, at 0 K", "program": "dft", "known_error": "In our tests of r²SCAN on three strongly magnetic metals, the net moment's fall with pressure was within 12% of the measured one in two of them, but three times too small in YFe₂, and in 29 crystals whose d ln m/d ln V was 1 or more, another meta-GGA found no magnetic order in half, and typically differed by a factor of two in the rest."}, "notes": ["The remaining notes are on the crystal's structure and ground state.", "Without a U, r²SCAN can turn an insulating salt or complex with moments into a metal.", "r²SCAN can give a metal moments that are too large, or that the real one lacks, and can choose the wrong order."], "caution": "Some of these results are doubtful; see the notes after them.", "structure": {"cell": {"a": 10.053}, "sites": [["Cs", "8c", 0.25, 0.25, 0.25], ["Mn", "4a", 0, 0, 0], ["Mn", "4b", 0.5, 0.5, 0.5], ["C", "24e", 0.1902, 0, 0], ["N", "24e", 0.3071, 0, 0]], "relaxed_in": "r²SCAN", "starting_structure": "a calculated one from the Materials Project"}, "values": {"log_moment_slope_with_log_volume": 0.37, "hydrostatic_bulk_modulus_GPa": 81.7}, "ground_state": {"method": "r²SCAN", "program": "dft", "energy_above_hull_meV_per_atom": 95, "magnetic_order": "ferromagnetic"}, "notes_on_the_results": {"notes": ["Those differ slightly, which adds to the error of any difference between the runs, and can by itself fail a check.", "With 2% less and more volume (steps of 0.02 in ln V), and the shape and atoms relaxed, in the same magnetic order, the pressure changes by +1.73 and −1.54 GPa, which is a bulk modulus of 81.7 GPa.", "The integral of the spin density's size, which is 0.17 μB per atom, changes by −0.74% when squeezed and by +0.73% when stretched, so d ln m/d ln V is 0.37. The net moment doesn't change.", "Its elastic constants didn't settle whether the structure is mechanically stable, and these results are for it with its symmetry kept."]}, "run_times": {"this_property": ["r²SCAN relaxation in a fixed cell, 6 runs (16 atoms, 7×7×7 k-mesh, spin-polarised): from 20 s (2 steps) to 25 s (3 steps) on 16 vCPUs (AMD EPYC), summing to 2.2 min.", "r²SCAN relaxation in a fixed cell (16 atoms, 7×7×7 k-mesh, spin-polarised, 5 steps): 90 s on 16 vCPUs (AMD EPYC).", "Together these used 59 vCPU-minutes."]}}